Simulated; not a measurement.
{"formula": "FeNi2Rh5", "space_group": "I4/mmm", "property": "magnetic ground state among collinear orders", "method": {"name": "r²SCAN", "program": "dft", "known_error": "On metals of V to Ni other than oxides and halides in our tests, it told rightly whether a magnet has a net moment or is an antiferromagnet in 82 of 96, made strong magnets' net moments 14% too large on average, and gave moments to 13 of 22 that have no magnetic order. Its competing phases and elements may have used any of our builds. Put on one zero, their energies agreed within 0.13 meV per atom in nine of ten, but about one magnetic run in fifty ended in another state."}, "notes": ["The moments are spins alone, and a site's is that within a sphere whose radius is about 0.4 of its atom's shortest bond.", "A label such as Rh1 counts that element's sites, in the structure's order.", "Moments that are too large can reverse the polarisation's sign, as they do in iron.", "r²SCAN puts the magnetic metals Cr, Fe and Co too low in energy beside many of their compounds, so one that has been made can seem unstable, most of all where that element is among its competing phases.", "In our tests r²SCAN made most magnetic metals' net moments too large, a few by over half. A weak moment can be several times too large, and even a large one may not be real."], "caution": "Some of these results are doubtful; see the notes after them.", "structure": {"cell": {"a": 3.747, "c": 14.722}, "sites": [["Fe", "2a", 0, 0, 0], ["Ni", "4e", 0, 0, 0.2507], ["Rh", "2b", 0, 0, 0.5], ["Rh", "8g", 0, 0.5, 0.129]], "relaxed_in": "r²SCAN", "starting_structure": "a calculated one from the Alexandria database"}, "values": {"magnetic_order": "ferromagnetic", "kind_of_order_is_decided_in_this_method": true, "net_moment_μB_per_formula_unit": 7.1, "magnetisation_T": 0.8, "site_moments_μB": {"Fe": 3.35, "Ni": 0.87, "Rh1": 0.25, "Rh2": 0.52}, "spin_polarisation_at_fermi_level_percent": -16, "list_of_orders": [{"order": "parallel spins", "energy_meV_per_magnetic_atom": 0}, {"order": "spins opposed in none of the Fe–Fe pairs at 3.75 Å and half at 7.82 Å", "energy_meV_per_magnetic_atom": 23}, {"order": "parallel spins on Fe with Ni opposed", "energy_meV_per_magnetic_atom": 45}, {"order": "spins opposed in half of the Fe–Fe pairs at 3.75 Å and half at 7.82 Å", "energy_meV_per_magnetic_atom": 46}, {"order": "spins opposed in all of the Fe–Fe pairs at 3.75 Å and half at 7.82 Å", "energy_meV_per_magnetic_atom": 60}]}, "ground_state": {"method": "r²SCAN", "program": "dft", "energy_above_hull_meV_per_atom": 43}, "notes_on_the_results": {"notes": ["By their coarse meshes of k-points, the list's energies can be several meV off.", "The polarisation is averaged over about 0.1 eV, and is negative since it favours the minority spin.", "This is the lowest state found from seven collinear starts. The list's distances and energies, per Fe or Ni atom, are from rougher runs with fewer k-points, on the structure relaxed from parallel spins. With the two compared states relaxed and with the full k-points, the best other state of short period (spins opposed in half of the pairs at 3.75 Å and half at 7.82 Å) lies 43 meV per Fe or Ni atom higher. An order that turns over less often, as with two layers up and two down, or unevenly, as with one spin in four, lies closer to parallel spins, at +15.5 meV per Fe or Ni atom with the full k-points, but isn't counted as the best other state. The list leaves out further states, from +46 up."]}}